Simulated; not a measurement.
{"formula": "Ca3Te2S", "space_group": "P-3m1", "property": "Seebeck coefficient against doping and temperature", "of": {"carriers": "electrons"}, "method": {"name": "Boltzmann equation at a constant relaxation time, on r²SCAN's bands with spin–orbit coupling and without rVV10", "program": "The DFT code and BoltzTraP2 26.3.1", "known_error": "In our only tests with gaps over 1 eV in r²SCAN, on three oxides and TiCoSb, whose gaps reach 2.2 eV, it fell short of all 14 measured coefficients, typically by a third. Our checks add no k-points between the lines that a note describes, so a value can occasionally be off by several times what they show, above all where many bands cross near an edge, as in a supercell."}, "notes": ["Each mass is that of one parabolic band with as many electrons and the same conductivity or Seebeck coefficient.", "The values without an axis are for grains of all orientations side by side.", "While one sign of carrier conducts, the coefficient depends on how the relaxation time changes with energy, and not on its length. The second set of values has scattering in proportion to the density of states, which in doped crystals missed measurements by more, nearly always falling short, and sometimes had the wrong sign.", "The highest power factor is sought among the dopings of 10¹⁷ to 10²¹ per cm³ that give the coefficient the carriers' own sign, and leave the Fermi level within 0.5 eV of the gap.", "Doping only moves the Fermi level in the static crystal's bands, which is crude at 10²¹ per cm³. Phonon drag and polarons are left out, and whether the crystal can be so doped or so heated isn't calculated.", "The remaining notes are on the crystal's structure and ground state.", "The gap in r²SCAN+rVV10 is typically 20 to 30% too narrow, by our tests.", "With spin–orbit coupling a gap in r²SCAN+rVV10 is usually too narrow, so it needn't be nearer the real one than the gap without."], "values": {"net_doping_per_cm3": [1e+18, 1e+19, 1e+20, 1e+21], "seebeck_coefficient_microvolt_per_K": {"300 K": [-495, -299, -124, -31], "600 K": [-585, -388, -199, -61], "900 K": [-638, -440, -247, -87]}, "seebeck_coefficient_with_scattering_by_density_of_states_microvolt_per_K": {"300 K": [-449, -255, -90, -16], "600 K": [-537, -340, -155, -32], "900 K": [-588, -390, -199, -50]}, "seebeck_coefficient_by_axis_microvolt_per_K": {"a": {"300 K": [-494, -299, -124, -31], "600 K": [-585, -388, -199, -62], "900 K": [-639, -441, -248, -90]}, "c": {"300 K": [-495, -299, -124, -31], "600 K": [-585, -388, -198, -58], "900 K": [-637, -439, -245, -80]}}, "conductivity_over_relaxation_time_1e18_per_ohm_m_s": {"300 K": [0.071, 0.71, 7.0, 61], "600 K": [0.069, 0.69, 6.7, 60], "900 K": [0.066, 0.66, 6.5, 58]}, "conductivity_over_relaxation_time_by_axis_1e18_per_ohm_m_s": {"a": {"300 K": [0.073, 0.73, 7.1, 62], "600 K": [0.07, 0.7, 6.9, 61], "900 K": [0.067, 0.67, 6.6, 60]}, "c": {"300 K": [0.069, 0.68, 6.7, 58], "600 K": [0.066, 0.66, 6.5, 57], "900 K": [0.063, 0.63, 6.2, 54]}}, "undoped_seebeck_coefficient_microvolt_per_K": {"900 K": -257}, "undoped_seebeck_coefficient_with_scattering_by_density_of_states_microvolt_per_K": {"900 K": 201}, "undoped_seebeck_coefficient_by_axis_microvolt_per_K": {"a": {"900 K": -114}, "c": {"900 K": -729}}, "undoped_conductivity_over_relaxation_time_1e18_per_ohm_m_s": {"900 K": 0.00061}, "undoped_conductivity_over_relaxation_time_by_axis_1e18_per_ohm_m_s": {"a": {"900 K": 0.0007}, "c": {"900 K": 0.00042}}, "undoped_carriers_of_each_sign_per_cm3": {"900 K": 5600000000000000.0}, "fermi_level_above_the_conduction_band_bottom_eV": {"300 K": [-0.08, -0.02, 0.07, 0.33], "600 K": [-0.22, -0.1, 0.04, 0.32], "900 K": [-0.38, -0.2, -0.01, 0.31]}, "conductivity_mass_in_electron_masses": {"300 K": [0.4, 0.4, 0.4, 0.47], "600 K": [0.41, 0.41, 0.42, 0.47], "900 K": [0.43, 0.43, 0.43, 0.49]}, "seebeck_mass_in_electron_masses": {"300 K": [1.0, 1.0, 1.0, 1.0], "600 K": [1.0, 1.0, 1.0, 1.0], "900 K": [1.0, 1.0, 1.0, 1.0]}, "highest_power_factor_over_relaxation_time_1e10_W_per_m_K2_s": {"300 K": 11, "600 K": 29, "900 K": 51}, "doping_at_that_power_factor_per_cm3": {"300 K": 9e+19, "600 K": 2e+20, "900 K": 4e+20}, "seebeck_coefficient_at_that_power_factor_microvolt_per_K": {"300 K": -132, "600 K": -136, "900 K": -143}, "gap_of_these_bands_eV": 1.5}, "structure": {"cell": {"a": 4.319, "c": 10.655}, "sites": [["Ca", "1a", 0, 0, 0], ["Ca", "2d", "1/3", "2/3", 0.3549], ["Te", "2d", "1/3", "2/3", 0.8229], ["S", "1b", 0, 0, 0.5]], "relaxed_in": "r²SCAN+rVV10", "starting_structure": "a calculated one from the Open Quantum Materials Database"}, "ground_state": {"method": "r²SCAN+rVV10", "program": "dft", "energy_above_hull_meV_per_atom": 46, "magnetic_order": "none"}, "notes_on_the_results": {"notes": ["The bands have a gap of 1.50 eV, against a gap of 1.76 eV without spin–orbit coupling.", "Within 0.3 eV of their bottom, the conduction bands have minima at M (3 valleys). Valleys with a barrier of under 15 meV between them count as one. Where two bands cross, the interpolation can make the crossing look like a valley.", "The sums count the calculated bands' states within 1.2 eV of the band edges, with BoltzTraP2's limit on the Fermi function's argument (fd._FD_XMAX) set to 60. For the second set, our script finds the mean squared velocity at each energy in bins of 0.005 meV, on up to eight randomly shifted k-meshes.", "BoltzTraP2 interpolated the bands from 500 k-points that symmetry leaves distinct, and misses further points near the edges by about 1 meV. The crystal's lattice planes lie up to 10.7 Å apart, so each k-point near a band edge was put on a line of 12 across the zone, at right angles to those planes. As a check, the sums were repeated with lines of half as many, and with a Fourier series that is smoother from one line to the next, each time with other random shifts. That changes the given tables of Seebeck coefficients and conductivities by 1% or less, with a coefficient's size taken as at least 86 μV/K and at most 500.", "The undoped values hang on the gap, and the coefficient above all on the assumption that electrons and holes have the same relaxation time. At 900 K the two sets disagree even in its sign, so the bands alone don't settle it. At 900 K they hold only for a perfect crystal, since a real one's defects can outnumber so few carriers. At 300 and 600 K so few carriers cross the gap that they aren't given."]}, "run_times": {"this_property": ["r²SCAN single point, 2 runs (6 atoms): 5 s (81 k-points) and 7 s (243 k-points) on 4 vCPUs (AMD EPYC).", "r²SCAN single point with band energies, 2 runs (6 atoms, 81 k-points): 5 s (bands at 11 k-points) and 9 s (bands at 58 k-points) on 4 vCPUs (AMD EPYC).", "r²SCAN+SOC single point with band energies, 3 runs (6 atoms, 81 k-points): from 8 s (bands at 96 k-points) to 19 s (bands at 110 k-points) on 16 vCPUs, summing to 36 s.", "r²SCAN+SOC single point with band energies, 2 runs (6 atoms, 81 k-points): 84 s (bands at 154 k-points) and 1.8 min (bands at 155 k-points) on 4 vCPUs (Intel Xeon).", "BoltzTraP2, band interpolation and Boltzmann transport, 3 runs (6 atoms, 7 bands): from 11 s (401 irreducible k-points) to 16 s (500 irreducible k-points) on 4 vCPUs (Intel Xeon), summing to 38 s.", "BoltzTraP2, band interpolation and search for valleys (6 atoms, 7 bands, 197 irreducible k-points): 2 s on 4 vCPUs (AMD EPYC).", "Together these used 27 vCPU-minutes."]}}